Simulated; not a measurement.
{"formula": "Rb2SiS4", "space_group": "C2/m", "property": "relaxed structure and formation energy", "method": {"name": "r²SCAN+rVV10", "program": "dft"}, "notes": ["A learned potential took the relaxation's first steps, and DFT finished it. No distortion of lower symmetry was looked for, except any that an order of spins or orbitals brings, so the crystal may be unstable against one.", "The hull is built from a list of measured and predicted phases of these elements, in the same method. Most of those were relaxed by a learned potential and then loosely by DFT, which in a few left the potential's cell as it was.", "A label such as Rb1 counts that element's sites, in the structure's order.", "The formation energy is relative to bcc Rb, diamond Si and orthorhombic S₈.", "Our list of phases has no other structure of this formula, so none was compared.", "The gap in r²SCAN+rVV10 is typically 20 to 30% too narrow, by our tests."], "structure": {"cell": {"a": 14.055, "b": 7.068, "c": 9.361, "beta": 122.52}, "sites": [["Rb", "4i", 0.0861, 0, 0.3494], ["Rb", "4i", 0.3383, 0, 0.2106], ["Si", "4i", 0.3416, 0, 0.793], ["S", "4i", 0.1829, 0, 0.7568], ["S", "4i", 0.3741, 0, 0.6035], ["S", "8j", 0.085, 0.2562, 0.0374]], "relaxed_in": "r²SCAN+rVV10", "before_relaxation": {"source": "a guess, made by putting other elements into another crystal's structure, and relaxing or resizing it with learned potentials", "space_group": "C2/m", "cell": {"a": 14.12, "b": 7.175, "c": 9.517, "beta": 122.17}, "sites": [["Rb", "4i", 0.0893, 0, 0.352], ["Rb", "4i", 0.3371, 0, 0.2078], ["Si", "4i", 0.3433, 0, 0.7943], ["S", "4i", 0.1841, 0, 0.7556], ["S", "4i", 0.376, 0, 0.6078], ["S", "8j", 0.0851, 0.2589, 0.0393]]}}, "values": {"formation_energy_eV_per_atom": -1.142, "energy_above_hull_meV_per_atom": 0, "cohesive_energy_eV_per_atom": 3.83, "band_gap_eV": 2.81, "gap_is_direct": false, "least_direct_gap_eV": 2.82, "density_g_per_cm3": 2.77, "volume_Å3_per_atom": 28.0, "magnetic_order": "none", "dimensions_of_bonding": 3, "is_polar": false, "nearest_neighbours_Å": {"Si–S": 2.06, "S–S": 2.1, "Rb–S": 3.29}, "neighbours": {"Rb1": "9 S at 3.29 to 3.58 Å", "Rb2": "9 S at 3.43 to 3.58 Å", "Si": "4 S (1 at 2.06, 1 at 2.07 and 2 at 2.19 Å) [SiS₄ tetrahedron, angles 99 to 125°]", "S1": "1 Si at 2.07 Å and 5 Rb at 3.29 to 3.58 Å", "S2": "1 Si at 2.06 Å and 5 Rb at 3.42 to 3.57 Å", "S3": "1 S at 2.10 Å, 1 Si at 2.19 Å (S–S–Si 104°) and 4 Rb at 3.43 to 3.58 Å"}, "shortest_distances_of_other_pairs_Å": {"Rb–Si": 3.76}, "lowest_mixture_of_other_formulas": [{"formula": "Rb2SiS3", "space_group": "C2/m", "share_of_atoms": 0.857, "formation_energy_eV_per_atom": -1.32, "structure_is_from": "the Materials Project"}, {"formula": "S", "share_of_atoms": 0.143}], "energy_above_that_mixture_meV_per_atom": -10}, "notes_on_the_results": {"notes": ["The relaxed crystal is itself among the listed phases, one built by analogy with a form of Cs₂SiSe₄.", "No moments survive from a start with parallel spins.", "The band gap is indirect, from the zone-boundary point k = (1, 0, 0) to the zone-boundary point k = (1, 0, −0.5). The least direct gap lies at the zone-boundary point k = (1, 0, −0.5). Here k is in the reciprocal axes of the conventional cell."], "on_the_method": {"known_error": "On compounds with a large volume per atom in our tests, it missed measured formation enthalpies by 0.06 eV per atom and volumes by 1.7% on average. Its competing phases and elements may have used any of our builds. Put on one zero, their energies agreed within 0.13 meV per atom in nine of ten, but about one magnetic run in fifty ended in another state."}}, "run_times": {"relaxation_and_ground_state": ["The learned potential PET-MAD, first guess at the structure, which DFT may not use (14 atoms): 14 s on 4 vCPUs (AMD EPYC).", "r²SCAN+rVV10 single point, 2 runs (14 atoms): 6 s (108 k-points) and 8 s (30 k-points, spin-polarised) on 16 vCPUs (AMD EPYC).", "r²SCAN+rVV10 relaxation (14 atoms, 30 k-points, 8 steps): 9 s on 16 vCPUs (AMD EPYC).", "r²SCAN+rVV10 single point with band energies, 2 runs (14 atoms, 30 k-points): 6 s (bands at 28 k-points) and 11 s (bands at 74 k-points) on 16 vCPUs (AMD EPYC).", "Together these used 12 vCPU-minutes."]}}